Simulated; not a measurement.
{"formula": "La2VPt3Si4", "space_group": "P-4m2", "property": "electric field gradients and quadrupole couplings", "method": {"name": "r²SCAN", "program": "dft", "known_error": "These runs use the DFT code's usual PAW data, as the ground state did."}, "notes": ["The gradients are for atoms at rest. Vzz is the tensor's principal value of largest size. A coupling is the size of eQVzz/h, for the isotope's tabulated quadrupole moment Q (Stone, IAEA, INDC(NDS)-0833, 2021). A site's number counts its element's sites in the structure's order.", "Spin–orbit coupling is left out, which can move the gradients at and beside Pt. In our tests it moved some heavy elements' by next to nothing, and Bi's in Bi₂Se₃ by over half.", "The gradients are those of the magnetic state, whose order, uneven filling of the orbitals or slight distortion can give a site a gradient or an asymmetry that the structure's symmetry forbids. Where it makes a site's atoms differ, the largest is given. An NQR line leaves out the hyperfine field of that order, which would split it.", "The remaining notes are on the crystal's structure and ground state.", "r²SCAN can give a metal moments that are too large, or that the real one lacks, and can choose the wrong order."], "caution": "Some of these results are doubtful; see the notes after them.", "values": {"sites": {"La": {"Vzz_1e21_V_per_m2": 3.6, "asymmetry": 0.26, "isotope": "139La", "quadrupole_coupling_size_MHz": 17.9, "highest_NQR_line_MHz": 3.81}, "V": {"Vzz_1e21_V_per_m2": 0.16, "asymmetry": 0.0, "isotope": "51V", "quadrupole_coupling_size_MHz": 0.198, "highest_NQR_line_MHz": 0.042}, "Pt1": {"Vzz_1e21_V_per_m2": 10.0, "asymmetry": 0.0, "Vzz_axis": "along c"}, "Pt2": {"Vzz_1e21_V_per_m2": -3.21, "asymmetry": 0.79, "Vzz_axis": "at right angles to c"}, "Si1": {"Vzz_1e21_V_per_m2": -3.21, "asymmetry": 0.0}, "Si2": {"Vzz_1e21_V_per_m2": -2.97, "asymmetry": 0.0}, "Si3": {"Vzz_1e21_V_per_m2": -2.08, "asymmetry": 0.19}}}, "structure": {"cell": {"a": 4.258, "c": 10.164}, "sites": [["La", "2g", 0, 0.5, 0.2564], ["V", "1a", 0, 0, 0], ["Pt", "1b", 0.5, 0.5, 0], ["Pt", "2g", 0, 0.5, 0.6179], ["Si", "1c", 0.5, 0.5, 0.5], ["Si", "1d", 0, 0, 0.5], ["Si", "2g", 0, 0.5, 0.8664]], "relaxed_in": "r²SCAN", "starting_structure": "a calculated one from the Alexandria database"}, "ground_state": {"method": "r²SCAN", "program": "dft", "energy_above_hull_meV_per_atom": 16, "magnetic_order": "antiferromagnetic"}, "notes_on_the_results": {"notes": ["By Löwdin's projections in the DFT code, Pt1's d orbitals hold 8.94 electrons, and dxy + dx²−y² − (dxz + dyz)/2 − dz² is −0.05, with z along the axis of Vzz; Pt2's d orbitals hold 8.91 electrons, and dxy + dx²−y² − (dxz + dyz)/2 − dz² is +0.03, with z along the axis of Vzz. These counts move charge from anions to cations, so they compare only between sites with like neighbours, and to about 0.03 electron. A positive imbalance makes Vzz more positive, but uneven p orbitals, which aren't counted, often outweigh it.", "The gradient at Pt1 and Pt2 is what is left of large parts that cancel.", "At La, V, Si1, Si2 and Si3, a coarser mesh of k-points may change the gradient by up to a quarter, or by 0.04 × 10²¹ V/m² where it is small.", "We haven't compared a gradient at Pt1 and Pt2 with measurement, so the known error doesn't cover it."]}, "run_times": {"this_property": ["r²SCAN single point with electric field gradients (20 atoms, 512 k-points, spin-polarised): 2.7 min on 16 vCPUs (Intel Xeon).", "r²SCAN single point with electric field gradients on a coarser k-mesh as a check (20 atoms, 243 k-points, spin-polarised): 5.0 min on 4 vCPUs (Intel Xeon).", "r²SCAN single point (20 atoms, 243 k-points, spin-polarised): 78 s on 16 vCPUs (AMD EPYC).", "Together these used 85 vCPU-minutes."]}}